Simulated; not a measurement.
{"formula": "Rb2KPaI8", "space_group": "P-1", "property": "Bader charges", "method": {"name": "r²SCAN+rVV10, with Bader's analysis of the density", "program": "our DFT code", "known_error": "In our tests on over 100 crystals, our DFT code's and VASP's mean charges of an element differed by 0.01 e in the median, and by about 0.3 e at most, in perchlorates, where our DFT code's match a calculation with all the electrons."}, "notes": ["Sites are numbered by element in the order of the structure's list, and are given only where an element's atoms differ by 0.05 e or more.", "A Bader charge is not an oxidation state: in a salt it's usually smaller, and in an alloy it also counts how the atoms share the space.", "Our own script averages the atoms' charges, and gives any maximum of the density on a bond between two like atoms of a non-metal or metalloid to those atoms.", "The values leave out spin–orbit coupling.", "The remaining notes are on the crystal's structure and ground state.", "Few compounds of Pa have been made, so a missing competing phase is likelier than usual.", "Where empty 5f levels set the gap, that in r²SCAN+rVV10 can be far narrower than a hybrid functional's, and we haven't tested it against measurement.", "With spin–orbit coupling a gap in r²SCAN+rVV10 is usually too narrow, so it needn't be nearer the real one than the gap without."], "caution": "The crystal's structure or ground state is in some doubt; see the notes after the results.", "structure": {"cell": {"a": 7.161, "b": 8.322, "c": 10.333, "alpha": 94.75, "beta": 112.66, "gamma": 100.67}, "sites": [["Rb", "2i", 0.1817, 0.5513, 0.81], ["K", "1a", 0, 0, 0], ["Pa", "1b", 0, 0, 0.5], ["I", "2i", 0.2226, 0.8433, 0.3581], ["I", "2i", 0.2771, 0.3898, 0.1267], ["I", "2i", 0.3242, 1.0018, 0.7877], ["I", "2i", 0.2312, 0.3291, 0.4995]], "relaxed_in": "r²SCAN+rVV10", "starting_structure": "a calculated one from the Alexandria database"}, "values": {"mean_charges_e": {"Rb": 0.83, "K": 0.84, "Pa": 2.14, "I": -0.58}, "charges_of_unlike_sites_e": {"I1": -0.5, "I2": -0.79, "I3": -0.55, "I4": -0.48}, "mean_basin_volumes_Å3": {"Rb": 29.8, "K": 24.6, "Pa": 20.9, "I": 54.3}}, "ground_state": {"method": "r²SCAN+rVV10", "program": "our DFT code", "energy_above_hull_meV_per_atom": 27, "magnetic_order": "none"}, "notes_on_the_results": {"notes": ["The remaining notes are on the crystal's structure and ground state.", "The crystal's relaxation moved far from the starting structure."]}, "run_times": {"this_property": ["Our DFT code, r²SCAN+rVV10 single point with Bader charges (12 atoms, 90 k-points): 88 s on 16 vCPUs (Intel Xeon)."]}}